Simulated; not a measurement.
{"formula": "Sr2AuNpS5", "space_group": "Cmc2_1", "property": "Mössbauer parameters", "of": {"nucleus": "237Np"}, "method": {"name": "r²SCAN", "program": "dft", "known_error": "In our tests its isomer shifts missed 6 measured ones by 6 mm/s on average, of a range of 92."}, "notes": ["The parameters are for atoms at rest. They are calculated with harder PAW data than usual. Velocities are for the γ ray of 59.54 keV. The coupling is eQVzz, for the ground level's tabulated quadrupole moment Q of +3886 mb (Stone, IAEA, INDC(NDS)-0833, 2021).", "The isomer shift is against NpAl₂, from the density at the nucleus by a straight line that is fitted to the measured shifts of 6 sites. So few sites, of which only one is in a metal, make the known error itself unsure. The one of Np(VI) was missed by 16 mm/s when it was left out of the fit. We haven't compared this nucleus's calculated couplings with measured ones.", "Spin–orbit coupling is left out, which can move the gradients at and beside Au and Np. In our tests it moved some heavy elements' by next to nothing, and Bi's in Bi₂Se₃ by over half.", "The gradients are those of the magnetic state, whose order, uneven filling of the orbitals or slight distortion can give a site a gradient or an asymmetry that the structure's symmetry forbids.", "The remaining notes are on the crystal's structure and ground state.", "A partly filled 5f shell has several states in r²SCAN, and a calculation can end in one that is up to 0.1 eV per atom above the lowest, with another gap and another ranking of the magnetic orders.", "The ground state's moments on neptunium are the spins alone, without the orbital moments that spin–orbit coupling brings. The real moments on neptunium, and their order, may be quite different, or they may vanish.", "r²SCAN puts the filled 5f levels of neptunium too high and the empty ones too low, which can close a gap.", "r²SCAN can give a metal moments that are too large, or that the real one lacks, and can choose the wrong order."], "caution": "The crystal's structure or ground state is in some doubt; see the notes after the results.", "values": {"sites": {"Np": {"isomer_shift_mm_per_s": -3, "quadrupole_coupling_mm_per_s": null}}}, "structure": {"cell": {"a": 3.962, "b": 17.618, "c": 12.456}, "sites": [["Sr", "4a", 0, 0.1175, 0], ["Sr", "4a", 0, 0.1255, 0.3643], ["Au", "4a", 0, 0.4635, 0.239], ["Np", "4a", 0, 0.1991, 0.6753], ["S", "4a", 0, 0.0461, 0.6325], ["S", "4a", 0, 0.2951, 0.0272], ["S", "4a", 0, 0.3016, 0.3255], ["S", "4a", 0, 0.3493, 0.6795], ["S", "4a", 0, 0.498, 0.9199]], "relaxed_in": "r²SCAN", "starting_structure": "a calculated one from the Alexandria database"}, "ground_state": {"method": "r²SCAN", "program": "dft", "energy_above_hull_meV_per_atom": 77, "magnetic_order": "antiferromagnetic", "kind_of_order_is_decided_in_this_method": false}, "notes_on_the_results": {"notes": ["At Np the calculation gives a quadrupole coupling eQVzz of +24.80 mm/s, from Vzz = +12.7 at 43° to its shortest bond (to S) and η = 0.31, with Vzz in 10²¹ V/m².", "No quadrupole coupling is given as a value, since the f shell may be partly filled, and this calculation can't be relied on for which of its orbitals are filled.", "No hyperfine field is given, since at Np it usually comes mostly from the 5f electrons' orbital moment, which needs spin–orbit coupling.", "The remaining notes are on the crystal's structure and ground state.", "The magnetic order is undecided, since the states that were compared may fill their orbitals differently.", "Spin–orbit coupling takes the ground state's density of states at the Fermi level from 0.23 to 0.34 per eV per atom."]}, "run_times": {"this_property": ["r²SCAN single point with electric field gradients (18 atoms, 540 k-points, spin-polarised, 800 eV cutoff): 54 min on 32 vCPUs (Intel Xeon).", "r²SCAN single point with electric field gradients (18 atoms, 240 k-points, spin-polarised, 800 eV cutoff): 18 min on 16 vCPUs (Intel Xeon).", "Together these used 33 vCPU-hours."]}}